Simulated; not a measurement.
{"formula": "Ge2SiS6", "space_group": "Ibam", "property": "infrared spectrum", "method": {"name": "r²SCAN, from the harmonic vibrations at Γ and the Born charges", "program": "dft", "known_error": "In our tests of r²SCAN on 200 measured infrared and Raman lines of 41 crystals, half of the frequencies were within 1.6% and nine in ten within 7%, soft ones worst, but no intensity was compared with a measurement."}, "notes": ["By symmetry, the optical modes are 7Ag + 8B1g + 6B2g + 6B3g, seen in Raman spectra alone; 5B1u + 7B2u + 7B3u, seen in infrared spectra alone; and 5Au, seen in neither.", "Only a few kinds of bond are examined in naming a mode's motion, so it may also stretch others.", "The lines are at their harmonic, transverse frequencies, and a negative one is imaginary. Stability away from Γ wasn't calculated. Intensities are areas, averaged over directions and for a mole of the formula as it's written. A relative one has the largest as 100, and is null where symmetry forbids the line. Brackets give the direction of the field that is absorbed. Only the main shares of the kinetic energy are given.", "The remaining notes are on the crystal's structure and ground state.", "The gap in r²SCAN is typically 20 to 30% too narrow, by our tests."], "caution": "Some of these results are doubtful; see the notes after them.", "structure": {"cell": {"a": 5.983, "b": 12.701, "c": 11.409}, "sites": [["Ge", "8j", 0.0899, 0.1688, 0], ["Si", "4a", 0, 0, 0.25], ["S", "8j", 0.2175, 0.3344, 0], ["S", "16k", 0.2416, 0.0902, 0.1565]], "relaxed_in": "r²SCAN", "starting_structure": "a calculated one from the Alexandria database"}, "values": {"infrared_active_lines": 19, "strongest_line_cm-1": null, "as_calculated_for_the_unstable_structure": {"strongest_line_cm-1": 468, "its_intensity_km_per_mol": 799, "total_intensity_km_per_mol": 3590, "highest_polar_longitudinal_frequency_cm-1": 613, "lines": [{"frequency_cm-1": -30, "symmetry": "B3g", "relative_intensity": null, "raman_active": true, "kinetic_energy": "S 92%"}, {"frequency_cm-1": 21, "symmetry": "B2g", "relative_intensity": null, "raman_active": true, "kinetic_energy": "S 86%"}, {"frequency_cm-1": 62, "symmetry": "B1u (∥ c)", "relative_intensity": 0, "raman_active": false, "kinetic_energy": "S 98%"}, {"frequency_cm-1": 73, "symmetry": "B2g", "relative_intensity": null, "raman_active": true, "kinetic_energy": "S 57%, Ge 43%"}, {"frequency_cm-1": 75, "symmetry": "B1g", "relative_intensity": null, "raman_active": true, "kinetic_energy": "Ge 51%, S 48%"}, {"frequency_cm-1": 77, "symmetry": "Ag", "relative_intensity": null, "raman_active": true, "kinetic_energy": "Ge 63%, S 37%"}, {"frequency_cm-1": 82, "symmetry": "B3g", "relative_intensity": null, "raman_active": true, "kinetic_energy": "S 83%, Si 17%"}, {"frequency_cm-1": 103, "symmetry": "B3u (∥ a)", "relative_intensity": 0, "raman_active": false, "kinetic_energy": "S 92%"}, {"frequency_cm-1": 109, "symmetry": "Au", "relative_intensity": null, "raman_active": false, "kinetic_energy": "S 97%"}, {"frequency_cm-1": 119, "symmetry": "Au", "relative_intensity": null, "raman_active": false, "kinetic_energy": "S 88%"}, {"frequency_cm-1": 119, "symmetry": "B1g", "relative_intensity": null, "raman_active": true, "kinetic_energy": "S 80%"}, {"frequency_cm-1": 125, "symmetry": "B3g", "relative_intensity": null, "raman_active": true, "kinetic_energy": "S 88%"}, {"frequency_cm-1": 132, "symmetry": "B1u (∥ c)", "relative_intensity": 16, "raman_active": false, "kinetic_energy": "S 77%, Ge 21%"}, {"frequency_cm-1": 133, "symmetry": "B2u (∥ b)", "relative_intensity": 10, "raman_active": false, "kinetic_energy": "S 70%, Ge 29%"}, {"frequency_cm-1": 134, "symmetry": "B3u (∥ a)", "relative_intensity": 2, "raman_active": false, "kinetic_energy": "S 54%, Ge 26%, Si 19%"}, {"frequency_cm-1": 135, "symmetry": "Ag", "relative_intensity": null, "raman_active": true, "kinetic_energy": "S 64%, Ge 36%"}, {"frequency_cm-1": 141, "symmetry": "B2g", "relative_intensity": null, "raman_active": true, "kinetic_energy": "S 79%"}, {"frequency_cm-1": 146, "symmetry": "B3g", "relative_intensity": null, "raman_active": true, "kinetic_energy": "Ge 71%, S 28%"}, {"frequency_cm-1": 155, "symmetry": "B2u (∥ b)", "relative_intensity": 2, "raman_active": false, "kinetic_energy": "S 51%, Ge 48%"}, {"frequency_cm-1": 162, "symmetry": "B3u (∥ a)", "relative_intensity": 1, "raman_active": false, "kinetic_energy": "Ge 69%, S 29%"}, {"frequency_cm-1": 162, "symmetry": "Au", "relative_intensity": null, "raman_active": false, "kinetic_energy": "Ge 57%, S 43%"}, {"frequency_cm-1": 166, "symmetry": "B1g", "relative_intensity": null, "raman_active": true, "kinetic_energy": "Ge 59%, S 41%"}, {"frequency_cm-1": 175, "symmetry": "Ag", "relative_intensity": null, "raman_active": true, "kinetic_energy": "S 59%, Ge 41%"}, {"frequency_cm-1": 209, "symmetry": "B2g", "relative_intensity": null, "raman_active": true, "kinetic_energy": "S 70%, Si 29%"}, {"frequency_cm-1": 228, "symmetry": "B2u (∥ b)", "relative_intensity": 10, "raman_active": false, "kinetic_energy": "S 54%, Si 33%"}, {"frequency_cm-1": 238, "symmetry": "B1u (∥ c)", "relative_intensity": 0, "raman_active": false, "kinetic_energy": "S 64%, Si 31%"}, {"frequency_cm-1": 251, "symmetry": "B1g", "relative_intensity": null, "raman_active": true, "kinetic_energy": "S 57%, Si 39%"}, {"frequency_cm-1": 306, "symmetry": "Ag", "relative_intensity": null, "raman_active": true, "kinetic_energy": "S 96%"}, {"frequency_cm-1": 314, "symmetry": "B3u (∥ a)", "relative_intensity": 2, "raman_active": false, "kinetic_energy": "S 90%", "motion": "stretches Ge–S"}, {"frequency_cm-1": 343, "symmetry": "B1g", "relative_intensity": null, "raman_active": true, "kinetic_energy": "S 85%", "motion": "stretches Ge–S"}, {"frequency_cm-1": 343, "symmetry": "B2u (∥ b)", "relative_intensity": 8, "raman_active": false, "kinetic_energy": "S 84%", "motion": "stretches Ge–S"}, {"frequency_cm-1": 350, "symmetry": "Au", "relative_intensity": null, "raman_active": false, "kinetic_energy": "S 88%"}, {"frequency_cm-1": 350, "symmetry": "B1u (∥ c)", "relative_intensity": 76, "raman_active": false, "kinetic_energy": "S 67%, Ge 32%", "motion": "stretches Ge–S"}, {"frequency_cm-1": 355, "symmetry": "B2g", "relative_intensity": null, "raman_active": true, "kinetic_energy": "S 65%, Ge 34%", "motion": "stretches Ge–S"}, {"frequency_cm-1": 369, "symmetry": "Ag", "relative_intensity": null, "raman_active": true, "kinetic_energy": "S 73%, Ge 27%", "motion": "stretches Ge–S"}, {"frequency_cm-1": 377, "symmetry": "B1g", "relative_intensity": null, "raman_active": true, "kinetic_energy": "S 79%, Ge 21%", "motion": "stretches Ge–S"}, {"frequency_cm-1": 378, "symmetry": "B2u (∥ b)", "relative_intensity": 67, "raman_active": false, "kinetic_energy": "S 78%, Ge 22%", "motion": "stretches Ge–S"}, {"frequency_cm-1": 383, "symmetry": "B3u (∥ a)", "relative_intensity": 58, "raman_active": false, "kinetic_energy": "S 77%, Ge 22%", "motion": "stretches Ge–S"}, {"frequency_cm-1": 386, "symmetry": "Ag", "relative_intensity": null, "raman_active": true, "kinetic_energy": "S 82%, Ge 18%", "motion": "stretches Ge–S"}, {"frequency_cm-1": 391, "symmetry": "B2u (∥ b)", "relative_intensity": 2, "raman_active": false, "kinetic_energy": "S 64%, Ge 35%", "motion": "stretches Ge–S"}, {"frequency_cm-1": 391, "symmetry": "B1g", "relative_intensity": null, "raman_active": true, "kinetic_energy": "S 64%, Ge 35%", "motion": "stretches Ge–S"}, {"frequency_cm-1": 394, "symmetry": "B3g", "relative_intensity": null, "raman_active": true, "kinetic_energy": "S 79%, Ge 21%", "motion": "stretches Ge–S"}, {"frequency_cm-1": 412, "symmetry": "B3u (∥ a)", "relative_intensity": 13, "raman_active": false, "kinetic_energy": "S 71%, Ge 27%", "motion": "stretches Ge–S"}, {"frequency_cm-1": 432, "symmetry": "Au", "relative_intensity": null, "raman_active": false, "kinetic_energy": "S 84%, Ge 16%", "motion": "stretches Ge–S"}, {"frequency_cm-1": 432, "symmetry": "Ag", "relative_intensity": null, "raman_active": true, "kinetic_energy": "S 89%", "motion": "stretches Ge–S"}, {"frequency_cm-1": 468, "symmetry": "B1u (∥ c)", "relative_intensity": 100, "raman_active": false, "kinetic_energy": "Si 59%, S 40%", "motion": "stretches Si–S"}, {"frequency_cm-1": 480, "symmetry": "B2g", "relative_intensity": null, "raman_active": true, "kinetic_energy": "Si 57%, S 42%", "motion": "stretches Si–S"}, {"frequency_cm-1": 492, "symmetry": "B1g", "relative_intensity": null, "raman_active": true, "kinetic_energy": "Si 53%, S 46%", "motion": "stretches Si–S"}, {"frequency_cm-1": 513, "symmetry": "B2u (∥ b)", "relative_intensity": 40, "raman_active": false, "kinetic_energy": "Si 54%, S 46%", "motion": "stretches Si–S"}, {"frequency_cm-1": 560, "symmetry": "B3g", "relative_intensity": null, "raman_active": true, "kinetic_energy": "Si 69%, S 31%", "motion": "stretches Si–S"}, {"frequency_cm-1": 599, "symmetry": "B3u (∥ a)", "relative_intensity": 41, "raman_active": false, "kinetic_energy": "Si 66%, S 34%", "motion": "stretches Si–S"}]}}, "ground_state": {"method": "r²SCAN", "program": "dft", "energy_above_hull_meV_per_atom": 52, "magnetic_order": "none"}, "notes_on_the_results": {"notes": ["No line or strength counts as a value, since the structure is unstable.", "The Born charges, as means over directions and each element's atoms, are 3.10 for Ge, 3.02 for Si and −1.54 for S. A line's dipole needn't follow from the mean Born charges, since their principal values run from 2.48 to 3.75 for Si and from −2.86 to −0.68 for S.", "An imaginary frequency means that in r²SCAN the crystal would distort along that vibration. Moving the atoms along the vibration at 30i cm⁻¹ would lower the space group to C2/c.", "The remaining notes are on the crystal's structure and ground state.", "The crystal's relaxation began in space group C2/c with 18 atoms in the primitive cell, and ended within 0.03 Å of the higher symmetry of space group Ibam."]}, "run_times": {"this_property": ["r²SCAN DFPT Γ-point phonons, permittivity and Born charges with their ground state (18 atoms, 45 k-points, further k-points of its own for the field's response): 78 s on 16 vCPUs (AMD EPYC)."]}}